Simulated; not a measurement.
{"material": "amorphous SiO₂/largely crystalline HfO₂ with an oxide layer of 75% Al and 25% Li", "family": "dipole layers between amorphous silica and largely crystalline hafnia", "design": {"dopant": "Al", "codopant": "Li", "share": 25}, "added_cations_1e14_per_cm2": {"Al": 5.44, "Li": 1.81}, "method": "Learned potentials made this structure. NEP89 quenched the two films, and PET-MAD relaxed them, and then, with every mass set to 25 u, melted the middle of the stack at 5000 K, held it at 3200 K for 4.5 ps, cooled it to 1400 K in 9 ps and then to 100 K, and relaxed it. r²SCAN at 500 eV (PAW, Γ point, dipole correction) then relaxed it for up to 12 steps, towards 0.12 eV/Å. Atoms tagged 0 stayed where the potentials put them, and those tagged 2 moved as one body. The undoped stacks' and crystalline oxides' values were calculated beforehand in the DFT code, with the same PAW files. A threshold shift is the vacuum step of a blank, which is the same stack with a layer of HfO₂, less this stack's.", "check_against_measurements": "This method missed its check: for six elements, differences between mean shifts were 0.32 V off, where 0.25 was allowed and predicting no change gives 0.44. That supports a large change's direction, and not its size. The other quantities are unchecked. Measured with Al alone, in other stacks: +40 mV for each 10¹⁴/cm² (Suarez-Segovia et al., IEEE Electron Device Letters), and +0.12 V for 0.56 nm of its oxide (Zheng et al., IEEE Transactions on Electron Devices, 2022). No measured shift was compared for Li.", "limits": "There is no silicon channel, gate metal or fixed charge, and the layer was put at the interface by hand. The potentials have no explicit long-range electrostatics. PET-MAD's energies favour large dipoles more than r²SCAN's do, so it probably exaggerates differences between layers. The slab's free faces can set its gap. The melt's height is fixed by an assumed volume for each oxide, which the added thickness mostly repeats.", "note": "This is one small glass. Its step scatters from glass to glass by 0.6 to 1.2 V, depending on the layer, so only the mean of many is a prediction. A state's shares are as the DFT code divides it among the atoms, and another division would give other shares.", "zero_of_the_shifts": "The blank only adds HfO₂ to HfO₂, which should shift nothing, yet its vacuum step lies 0.26 ± 0.05 V from that of the stack with no layer, for an unknown cause. So the zero of these shifts is unsure by about that much, and those from the blank were mostly more negative than the measured ones.", "threshold_shift_of_all_cells_V": {"mean": -0.305, "standard_error": 0.081, "cells": 128, "mean_from_the_stack_with_no_layer": -0.041}, "r2SCAN": {"vacuum_step_hafnia_less_silica_eV": -0.336, "slab_gap_eV": 4.369, "highest_filled_state_shares": {"O": 0.96, "Si": 0.0, "Hf": 0.04, "Al": 0.0, "Li": 0.0}, "lowest_empty_state_shares": {"O": 0.51, "Si": 0.08, "Hf": 0.39, "Al": 0.02, "Li": 0.0}, "threshold_shift_V": -0.671, "largest_force_left_eV_per_angstrom": 0.102, "dopants": {"Al": {"effective_coordination_number": 4.16, "oxygen_bond_angstrom": 1.804, "share_of_its_oxygens_on_Si": 0.38, "share_of_its_oxygens_on_Hf": 0.57}, "Li": {"effective_coordination_number": 2.94, "oxygen_bond_angstrom": 2.004, "share_of_its_oxygens_on_Si": 0.57, "share_of_its_oxygens_on_Hf": 0.29}}, "Si_O_Si_bridges": 42, "oxygens_on_one_Si": 11, "O_O_bonds": 0}, "structure_from_the_learned_potentials": {"cell_angstrom": [10.5, 10.5, 28.0], "elements": "O Si O Si O O O O O O Si O Si O O O O Si O Si O O O Si O O Si O O O O Si Si Si O O Si O Si O O O O O O O Si Si Si O Si O Si Si O Si O O O O Si O Si Si O O O O O O Si O O Hf O O Hf Hf Hf Hf O Hf O O Hf O Hf Hf Hf Hf O Hf O O O Hf O O Hf Hf O O O O O O O O O O O Hf Hf O O O O O Hf O Hf Hf O Hf Hf O O O Hf O O O O O O O Hf O O O O O O O Al O Al O Li O O O O O Al O O Al Li O Al Al", "tags": "011100111010010010100100011001100000111000110001110100000111101111111011211212222112122221111221122112222122121211212221211211122221121111121211111111111111111111", "positions_angstrom": [[3.092, 1.121, 7.55], [10.455, 8.886, 11.585], [5.28, 5.645, 9.861], [5.894, 9.13, 10.831], [2.183, 6.984, 5.759], [3.866, 6.94, 7.8], [1.368, 1.995, 9.72], [10.214, 8.117, 10.112], [3.124, 1.034, 11.283], [9.058, 6.115, 8.468], [2.825, 10.012, 10.723], [5.565, 9.463, 7.392], [1.804, 0.98, 8.516], [0.214, 5.566, 10.372], [3.583, 2.873, 5.736], [0.832, 9.074, 6.398], [8.279, 1.19, 9.972], [8.568, 6.41, 6.958], [2.134, 10.07, 9.266], [7.041, 9.083, 7.954], [3.903, 4.361, 8.033], [1.738, 5.882, 12.501], [1.005, 6.893, 8.071], [4.42, 4.039, 6.519], [9.868, 6.897, 6.069], [6.079, 8.039, 12.005], [2.016, 2.533, 14.152], [9.535, 0.22, 5.39], [8.294, 2.97, 8.019], [1.311, 2.251, 12.676], [4.269, 9.278, 10.594], [8.001, 0.454, 5.922], [0.483, 0.132, 6.124], [3.167, 1.306, 5.945], [6.786, 10.088, 5.184], [8.024, 4.979, 6.335], [1.879, 5.305, 11.054], [7.782, 5.58, 10.846], [9.223, 4.906, 11.188], [7.524, 7.674, 7.2], [7.779, 2.079, 5.744], [0.487, 0.898, 7.571], [6.795, 8.771, 9.515], [6.058, 7.896, 14.65], [7.997, 10.326, 7.452], [5.934, 3.531, 6.726], [3.774, 6.914, 6.155], [8.12, 2.732, 9.586], [2.031, 2.257, 11.205], [1.596, 9.375, 11.664], [7.532, 3.424, 6.668], [5.917, 4.231, 12.19], [3.947, 5.738, 8.906], [5.308, 9.598, 5.795], [4.627, 8.132, 5.444], [0.841, 7.464, 6.547], [4.285, 0.281, 5.378], [6.67, 3.386, 9.896], [6.577, 10.447, 11.434], [9.355, 10.105, 11.7], [8.056, 0.623, 11.49], [4.343, 5.45, 5.691], [10.369, 6.778, 9.22], [6.336, 4.749, 10.73], [9.274, 3.477, 10.47], [2.458, 3.806, 11.004], [8.989, 3.641, 16.782], [2.721, 6.068, 9.923], [10.295, 7.875, 12.792], [1.712, 0.873, 5.313], [5.148, 8.208, 13.347], [7.791, 1.808, 12.538], [3.712, 3.025, 20.809], [2.894, 5.97, 14.304], [3.385, 2.859, 16.803], [8.912, 8.271, 22.763], [8.74, 7.271, 16.681], [10.209, 3.02, 22.392], [2.298, 8.273, 21.291], [4.961, 3.021, 22.393], [6.433, 10.021, 21.001], [6.513, 0.54, 17.669], [5.262, 10.383, 16.062], [8.962, 6.52, 20.806], [9.435, 10.49, 16.627], [8.912, 1.273, 22.763], [10.209, 6.52, 22.391], [10.21, 10.02, 22.392], [7.546, 1.27, 21.288], [0.383, 4.73, 16.642], [2.604, 8.302, 19.135], [3.914, 3.127, 18.72], [3.093, 3.754, 14.089], [8.961, 10.019, 20.806], [3.663, 8.273, 22.767], [5.732, 8.285, 16.565], [10.318, 8.604, 16.872], [3.663, 4.777, 22.768], [2.297, 4.774, 21.292], [3.384, 6.359, 18.672], [2.835, 1.2, 14.666], [0.854, 4.771, 22.814], [3.663, 1.274, 22.766], [8.913, 4.772, 22.764], [1.184, 6.522, 21.003], [9.569, 5.082, 12.701], [8.963, 3.021, 20.805], [6.106, 8.27, 22.812], [6.836, 6.58, 17.184], [6.434, 3.02, 21.003], [4.934, 4.989, 18.581], [4.96, 10.02, 22.393], [1.517, 1.596, 16.954], [5.56, 9.363, 18.421], [6.105, 1.27, 22.814], [5.344, 2.229, 14.364], [1.184, 3.021, 21.004], [1.184, 10.023, 21.003], [7.547, 4.77, 21.288], [0.679, 3.295, 18.02], [2.296, 1.272, 21.292], [1.834, 8.227, 16.766], [1.845, 6.219, 17.316], [7.546, 8.271, 21.288], [3.687, 10.143, 18.743], [2.551, 4.629, 19.242], [7.774, 1.408, 19.014], [3.712, 10.022, 20.808], [4.96, 6.52, 22.392], [6.433, 6.52, 21.001], [3.713, 6.524, 20.808], [7.718, 4.397, 19.058], [9.728, 5.969, 17.642], [0.855, 8.271, 22.816], [10.233, 1.051, 18.041], [2.531, 1.41, 19.066], [9.188, 2.884, 18.691], [3.965, 7.656, 17.113], [6.129, 3.537, 16.726], [0.855, 1.27, 22.816], [2.46, 10.164, 17.143], [6.105, 4.77, 22.814], [1.022, 2.955, 15.398], [0.41, 0.478, 15.576], [10.246, 6.366, 13.691], [4.366, 5.336, 15.475], [4.495, 3.58, 15.472], [4.453, 9.698, 13.517], [7.41, 5.698, 14.075], [3.993, 7.127, 13.135], [7.707, 9.186, 16.943], [5.007, 1.377, 18.645], [2.219, 7.896, 14.933], [7.83, 1.279, 16.203], [7.638, 3.032, 15.858], [8.9, 6.679, 14.86], [0.86, 5.636, 14.879], [6.605, 2.936, 13.208], [2.448, 9.142, 13.553], [7.498, 3.853, 14.374], [4.528, 0.614, 14.601], [6.54, 4.92, 17.85]]}, "structure_after_r2SCAN": {"cell_angstrom": [10.5, 10.5, 28.0], "elements": "O Si O Si O O O O O O Si O Si O O O O Si O Si O O O Si O O Si O O O O Si Si Si O O Si O Si O O O O O O O Si Si Si O Si O Si Si O Si O O O O Si O Si Si O O O O O O Si O O Hf O O Hf Hf Hf Hf O Hf O O Hf O Hf Hf Hf Hf O Hf O O O Hf O O Hf Hf O O O O O O O O O O O Hf Hf O O O O O Hf O Hf Hf O Hf Hf O O O Hf O O O O O O O Hf O O O O O O O Al O Al O Li O O O O O Al O O Al Li O Al Al", "tags": "011100111010010010100100011001100000111000110001110100000111101111111011211212222112122221111221122112222122121211212221211211122221121111121211111111111111111111", "positions_angstrom": [[3.092, 1.121, 7.55], [10.521, 8.839, 11.596], [5.27, 5.594, 9.858], [5.903, 9.044, 10.82], [2.183, 6.984, 5.759], [3.866, 6.94, 7.8], [1.38, 2.004, 9.704], [10.259, 8.058, 10.134], [3.187, 1.032, 11.208], [9.058, 6.115, 8.468], [2.861, 9.996, 10.701], [5.565, 9.463, 7.392], [1.804, 0.98, 8.516], [0.205, 5.493, 10.33], [3.583, 2.873, 5.736], [0.832, 9.074, 6.398], [8.225, 1.102, 9.932], [8.568, 6.41, 6.958], [2.131, 10.067, 9.256], [7.041, 9.083, 7.954], [3.903, 4.361, 8.033], [1.661, 5.856, 12.493], [1.005, 6.893, 8.071], [4.42, 4.039, 6.519], [9.868, 6.897, 6.069], [6.029, 7.839, 11.865], [2.106, 2.276, 14.083], [9.535, 0.22, 5.39], [8.294, 2.97, 8.019], [1.327, 2.124, 12.626], [4.301, 9.27, 10.532], [8.001, 0.454, 5.922], [0.483, 0.132, 6.124], [3.167, 1.306, 5.945], [6.786, 10.088, 5.184], [8.024, 4.979, 6.335], [1.861, 5.28, 11.05], [7.762, 5.487, 10.799], [9.206, 4.835, 11.146], [7.524, 7.674, 7.2], [7.779, 2.079, 5.744], [0.487, 0.898, 7.571], [6.819, 8.758, 9.501], [6.147, 7.64, 14.507], [7.997, 10.326, 7.452], [5.934, 3.531, 6.726], [3.774, 6.914, 6.155], [8.09, 2.656, 9.573], [2.064, 2.228, 11.179], [1.648, 9.356, 11.652], [7.532, 3.424, 6.668], [5.922, 4.098, 12.157], [3.947, 5.738, 8.906], [5.308, 9.598, 5.795], [4.627, 8.132, 5.444], [0.841, 7.464, 6.547], [4.285, 0.281, 5.378], [6.634, 3.304, 9.858], [6.641, 10.288, 11.514], [9.419, 10.056, 11.665], [8.092, 0.522, 11.46], [4.343, 5.45, 5.691], [10.376, 6.743, 9.217], [6.314, 4.662, 10.71], [9.256, 3.393, 10.456], [2.464, 3.791, 11.028], [9.082, 3.347, 16.672], [2.713, 6.046, 9.925], [10.375, 7.842, 12.812], [1.712, 0.873, 5.313], [5.161, 7.911, 13.255], [7.849, 1.727, 12.475], [3.822, 2.684, 20.68], [2.993, 5.685, 14.357], [3.497, 2.499, 16.707], [9.022, 7.93, 22.635], [8.89, 6.981, 16.674], [10.319, 2.679, 22.263], [2.408, 7.931, 21.162], [5.071, 2.679, 22.264], [6.542, 9.679, 20.873], [6.636, 0.23, 17.532], [5.38, 10.095, 15.923], [9.071, 6.178, 20.677], [9.541, 10.171, 16.431], [9.022, 0.932, 22.635], [10.319, 6.178, 22.263], [10.32, 9.678, 22.264], [7.656, 0.929, 21.159], [0.486, 4.418, 16.571], [2.71, 7.971, 18.996], [4.061, 2.805, 18.617], [3.18, 3.499, 14.028], [9.071, 9.678, 20.678], [3.773, 7.932, 22.638], [5.86, 7.962, 16.433], [10.426, 8.329, 16.916], [3.772, 4.436, 22.639], [2.406, 4.432, 21.163], [3.508, 6.025, 18.532], [2.93, 0.906, 14.459], [0.963, 4.429, 22.685], [3.772, 0.932, 22.637], [9.022, 4.431, 22.636], [1.294, 6.181, 20.874], [9.544, 5.071, 12.652], [9.072, 2.68, 20.676], [6.216, 7.928, 22.683], [6.957, 6.268, 17.08], [6.544, 2.679, 20.874], [5.065, 4.666, 18.484], [5.07, 9.678, 22.264], [1.621, 1.251, 16.887], [5.695, 9.051, 18.283], [6.215, 0.929, 22.686], [5.417, 1.974, 14.269], [1.293, 2.68, 20.876], [1.294, 9.681, 20.875], [7.657, 4.429, 21.159], [0.769, 2.972, 17.947], [2.406, 0.931, 21.163], [1.916, 7.948, 16.726], [1.974, 5.909, 17.166], [7.656, 7.93, 21.16], [3.828, 9.818, 18.629], [2.678, 4.297, 19.099], [7.892, 1.081, 18.882], [3.822, 9.68, 20.679], [5.07, 6.178, 22.263], [6.542, 6.179, 20.872], [3.822, 6.182, 20.679], [7.819, 4.073, 18.945], [9.856, 5.641, 17.603], [0.964, 7.93, 22.687], [10.312, 0.73, 17.854], [2.641, 1.073, 18.945], [9.294, 2.569, 18.582], [4.086, 7.367, 16.99], [6.228, 3.193, 16.652], [0.964, 0.929, 22.687], [2.619, 9.859, 17.02], [6.215, 4.428, 22.685], [1.125, 2.607, 15.35], [0.587, 0.069, 15.438], [10.519, 6.239, 13.6], [4.439, 5.02, 15.521], [4.599, 3.271, 15.43], [4.448, 9.391, 13.434], [7.879, 5.427, 13.91], [4.095, 6.733, 13.104], [7.818, 8.889, 16.822], [5.125, 1.043, 18.534], [2.213, 7.616, 14.864], [7.939, 0.982, 16.041], [7.736, 2.736, 15.752], [9.178, 6.508, 14.849], [0.973, 5.251, 14.779], [6.627, 2.796, 13.15], [2.335, 9.164, 13.696], [7.548, 3.655, 14.328], [4.627, 0.33, 14.487], [6.658, 4.61, 17.738]]}, "run_times": ["melt and quench of 2 cells with the learned potential PET-MAD, 64 runs (162 atoms): 2,732 to 5,122 s each on 4 vCPUs (AMD EPYC, Intel Xeon).", "r²SCAN relaxation, 128 runs (162 atoms): 128 to 1,038 s each on 16 vCPUs (AMD EPYC, Intel Xeon).", "HSE06 single point, 4 runs (162 atoms): 562 to 957 s each on 16 vCPUs (AMD EPYC, Intel Xeon)."]}